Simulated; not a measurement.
{"formula": "CdF2", "space_group": "Fm-3m", "property": "the optical frequencies, with the atoms that move in each", "method": {"name": "lattice dynamics at Γ, starting from the crystal as relaxed in LAK", "program": "VASP 6.6.1", "run_in": "LAK", "as_run": ["VASP calculated the vibrations at Γ from displacements in LAK, for the relaxed crystal."], "in_general": "The harmonic frequencies at the zone centre of the primitive cell are calculated in the ground state's own method and magnetic order, for a metal or an insulator. They leave out the longitudinal shift, anharmonicity and the rest of the zone, so they can't show that a crystal is stable. Against 15 or more crystals' measurements, r²SCAN's and HSE06's highest frequency was typically 2 or 3% off, more if soft. Our DFT code gives the force constants, or VASP the forces on displaced atoms, from which our own scripts take them. The scripts impose the crystal's symmetry and the acoustic sum rule, and find the modes."}, "notes": ["VASP calculated the vibrations at Γ from displacements in LAK, for the relaxed crystal."], "values": {"lowest_optical_vibration_at_Γ_in_cm⁻¹": 230, "highest_vibration_at_Γ_without_the_longitudinal_shift_in_cm⁻¹": 313}, "structure": {"cell": {"a": 5.436}, "sites": [["Cd", "4a", 0, 0, 0], ["F", "8c", 0.25, 0.25, 0.25]], "relaxed_in": "LAK", "starting_structure": "a measured one from the Crystallography Open Database"}, "notes_on_the_results": {"notes": ["Optical vibrations at Γ in cm⁻¹, each with the element that has the largest share of its kinetic energy: 230 (×3, 75% F), 313 (×3, 100% F). In a polar crystal these are the transverse frequencies.", "Each element's frequency in cm⁻¹, if one of its atoms moved in every primitive cell, all in step, with the other atoms held, as a root mean square over sites and directions: Cd 116 and F 262. That leaves out the forces between an atom and its own copies, the nearest 3.8 Å away, so an atom that moved alone could be far faster. The root mean square of all the frequencies at Γ, with the three acoustic ones as zero, is 224 cm⁻¹."]}, "run_times": {"this_calculation": ["VASP, LAK forces in one displaced cell for Γ phonons, 4 runs (3 atoms, 6×6×6 k-mesh): 20 to 29 s each on 16 vCPUs, summing to 1.7 min."]}}